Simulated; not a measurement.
{"formula": "BaTi2O5", "space_group": "C2/m", "property": "dielectric response", "method": {"name": "r²SCAN perturbation theory, at 0 K", "program": "dft"}, "notes": ["The indices and the reflectance, at normal incidence, hold well below the gap and above the vibrations, and the polarisability is by Clausius and Mossotti's relation. A single permittivity is a mean over directions, and the single index and the reflectance follow from the mean electronic permittivity. The principal indices are listed lowest first, and the birefringence is their spread.", "Tensors have x along a and y in the plane of a and b, and a Born tensor is that of the atom at its site's listed position, with a row for each direction of the field. An element's sites are numbered in the structure's order.", "The listed frequencies are harmonic, at Γ and transverse, with each degenerate set given once, and a negative one is imaginary. Stability away from Γ wasn't calculated.", "The remaining notes are on the crystal's structure and ground state.", "A measured crystal that otherwise matches it is reported with a distortion to a lower symmetry, which the calculated one lacks.", "A real form can lie above another if it is made at high pressure or temperature. DFT can also misrank two forms, as r²SCAN puts rutile above anatase, and hcp Co above bcc.", "The gap in r²SCAN is typically 20 to 30% too narrow, by our tests."], "caution": "The crystal's structure or ground state is in some doubt; see the notes after the results.", "structure": {"cell": {"a": 16.939, "b": 3.885, "c": 9.524, "beta": 103.04}, "sites": [["Ba", "2a", 0, 0, 0], ["Ba", "4i", 0.1312, 0, 0.4843], ["Ti", "4i", 0.2945, 0, 0.1268], ["Ti", "4i", 0.333, 0, 0.8031], ["Ti", "4i", 0.4617, 0, 0.2907], ["O", "2d", 0, 0.5, 0.5], ["O", "4i", 0.0344, 0, 0.7085], ["O", "4i", 0.1756, 0, 0.1619], ["O", "4i", 0.2353, 0, 0.8995], ["O", "4i", 0.2887, 0, 0.622], ["O", "4i", 0.3479, 0, 0.3133], ["O", "4i", 0.3923, 0, 0.0747], ["O", "4i", 0.4417, 0, 0.7882]], "relaxed_in": "r²SCAN", "starting_structure": "a calculated one from the Materials Project"}, "values": {"static_permittivity": null, "electronic_permittivity": 5.08, "ionic_permittivity": null, "refractive_index": 2.25, "principal_refractive_indices": [2.181, 2.244, 2.332], "birefringence": 0.151, "reflectance_below_the_gap": 0.148, "electronic_polarisability_Å3_per_formula_unit": 14.0, "static_permittivity_tensor": null, "electronic_permittivity_tensor": [[5.03, 0, 0.03], [0, 5.44, 0], [0.03, 0, 4.76]], "born_charges_e": [{"site": "Ba1", "mean": 2.98, "tensor": [[3.0, 0, -0.01], [0, 2.68, 0], [-0.26, 0, 3.25]]}, {"site": "Ba2", "mean": 2.83, "tensor": [[2.84, 0, -0.17], [0, 2.68, 0], [-0.16, 0, 2.98]]}, {"site": "Ti1", "mean": 4.99, "tensor": [[5.53, 0, 0.83], [0, 4.88, 0], [0.4, 0, 4.56]]}, {"site": "Ti2", "mean": 4.93, "tensor": [[5.06, 0, -0.49], [0, 5.41, 0], [-0.45, 0, 4.31]]}, {"site": "Ti3", "mean": 6.39, "tensor": [[5.62, 0, 0.04], [0, 8.21, 0], [0.63, 0, 5.35]]}, {"site": "O1", "mean": -2.94, "tensor": [[-1.56, 0, -0.34], [0, -1.95, 0], [-0.43, 0, -5.32]]}, {"site": "O2", "mean": -3.32, "tensor": [[-1.66, 0, 0.05], [0, -6.61, 0], [-0.04, 0, -1.68]]}, {"site": "O3", "mean": -2.88, "tensor": [[-2.74, 0, 0.37], [0, -4.56, 0], [0.3, 0, -1.33]]}, {"site": "O4", "mean": -2.81, "tensor": [[-2.15, 0, 0.06], [0, -4.04, 0], [0.11, 0, -2.24]]}, {"site": "O5", "mean": -2.15, "tensor": [[-1.79, 0, -0.38], [0, -1.48, 0], [-0.19, 0, -3.17]]}, {"site": "O6", "mean": -2.52, "tensor": [[-2.83, 0, -0.82], [0, -1.58, 0], [-0.94, 0, -3.16]]}, {"site": "O7", "mean": -2.58, "tensor": [[-3.49, 0, -0.16], [0, -1.47, 0], [-0.01, 0, -2.79]]}, {"site": "O8", "mean": -2.9, "tensor": [[-5.11, 0, 0.84], [0, -1.79, 0], [0.7, 0, -1.79]]}], "infrared_active_frequencies_cm-1": [-239, 61, 84, 98, 110, 115, 128, 147, 155, 173, 173, 199, 230, 262, 268, 272, 291, 306, 317, 328, 328, 349, 357, 385, 398, 422, 457, 458, 497, 538, 544, 587, 644, 691, 754, 836], "permittivity_that_each_adds": null, "other_optical_frequencies_cm-1": [-220, 89, 95, 100, 130, 151, 177, 204, 210, 221, 221, 233, 278, 278, 296, 308, 312, 326, 343, 351, 372, 409, 415, 428, 440, 479, 484, 525, 593, 655, 700, 785, 888], "highest_polar_longitudinal_frequency_cm-1": 890}, "measured": ["Measured on BaTi2O5 (C2): highest zone-centre phonon 881.5 cm⁻¹ (confocal Raman)."], "ground_state": {"method": "r²SCAN", "program": "dft", "energy_above_hull_meV_per_atom": 8, "magnetic_order": "none"}, "notes_on_the_results": {"notes": ["The static permittivity is too unsure to count as a result. A vibration at Γ is imaginary, at 239i cm⁻¹, so in r²SCAN the crystal would distort, unless zero-point motion or heat holds it. The ions' response holds only at a minimum. Moving the atoms along the vibration at 239i cm⁻¹ would lower the space group to C2. From the electrons and the real vibrations alone, the static permittivity would be 24.5 along b, and from 26.6 to 101 in the plane of a and c, with a mean of 50.6.", "The lowest optical vibration's kinetic energy is 63% Ti and 37% O, and the highest one's 77% O and 23% Ti.", "By site, the lowest vibration's kinetic energy is 63% Ti3 and 25% O2.", "The structure's symmetry forbids piezoelectricity.", "The remaining notes are on the crystal's structure and ground state.", "Another structure of this formula, one from the Materials Project in space group Pnma, lies 6 meV per atom below the crystal."], "on_the_method": {"known_error": "In our tests against measurements, in r²SCAN, electronic permittivities over 5, in transition metals' compounds, were typically 16% too high (12 crystals)."}}, "run_times": {"this_property": ["r²SCAN DFPT Γ-point phonons, permittivity and Born charges with their ground state (24 atoms, 60 k-points, 80-point k-mesh for the field's response in a reduced basis): 40 min on 16 vCPUs (Intel Xeon)."]}}